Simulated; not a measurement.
{"formula": "LaRhPdAu", "space_group": "Pmmm", "property": "orbital make-up of the electronic states", "method": {"name": "r²SCAN, with Löwdin's projections of the states", "program": "our DFT code", "known_error": "In our tests on 61 crystals, our DFT code and VASP agreed within 0.05 eV on a centre and 1 point on a share nine times in ten, but another choice of orbitals often changes a share by 10 to 60% of itself, and typically moves a centre by 0.1 eV, or by 0.3 for an early metal's d and 0.7 for a metal's p."}, "notes": ["Our DFT code projects the states on free atoms' orbitals, made orthogonal by Löwdin's method, and our own script averages over energy, so counts and shares are approximate.", "A shell's centre is the mean energy of the middle 80% of its filled states, over all its element's atoms, and its marks are the means around their 10% and 90% points. Its count includes its share of the bonds, so a formally empty shell has one too.", "Energies are from the Fermi level, and states are counted down to −12 eV, or −17 for La 5d. A shell may have gaps between its marks, so its centre is a mean and needn't be a level. Weight in a distant band can pull a mark far out, and the centre too.", "Densities of states are of both spins, and are converged to about 5%, except beside narrow peaks and in dips. Those at the Fermi level are averaged over about 0.1 eV, so beside a steep edge they take in its tail.", "The rest of the states lies in shells that aren't named, such as most elements' outer s, or in no orbital, as between the atoms. Most metals' empty p shells aren't projected on, so their neighbours' counts and shares take in part of that weight.", "The d shell of La is wide enough to take in part of the neighbours' states, so its weight in the filled states and at the Fermi level can be too high.", "The f shell of La is empty in the free atom, so its count is mixed in from other states, and its weight in the filled states and at the Fermi level depends much on the projection.", "These states are calculated without spin–orbit coupling, which would split Au 5d."], "structure": {"cell": {"a": 3.952, "b": 4.254, "c": 4.482}, "sites": [["La", "1a", 0, 0, 0], ["Rh", "1f", 0.5, 0.5, 0], ["Pd", "1d", 0.5, 0, 0.5], ["Au", "1g", 0, 0.5, 0.5]], "relaxed_in": "r²SCAN", "starting_structure": "a calculated one from the Alexandria database"}, "values": {"filled_shells": {"La 5d": {"electrons_per_atom": 2.2, "centre_eV": -2.87, "lower_mark_eV": -5.1, "upper_mark_eV": -0.7}, "La 4f": {"electrons_per_atom": 0.3, "centre_eV": -1.95, "lower_mark_eV": -4.5, "upper_mark_eV": -0.6}, "Rh 4d": {"electrons_per_atom": 8.5, "centre_eV": -1.5, "lower_mark_eV": -3.5, "upper_mark_eV": -0.6}, "Pd 4d": {"electrons_per_atom": 9.3, "centre_eV": -2.57, "lower_mark_eV": -4.3, "upper_mark_eV": -1.2}, "Au 5d": {"electrons_per_atom": 9.6, "centre_eV": -4.44, "lower_mark_eV": -5.1, "upper_mark_eV": -2.4}}, "states_at_the_fermi_level_per_eV_per_atom": 0.35, "mean_states_per_eV_per_atom_in_ranges_from_the_fermi_level": {"−1.5 to 0 eV": 1.24, "−0.3 to 0 eV": 0.56, "0 to 0.3 eV": 0.24, "0 to 1.5 eV": 0.16}, "shares_at_the_fermi_level_percent": {"Rh 4d": 34, "La 5d": 20, "Pd 4d": 9, "Au 5d": 3, "La 4f": 2, "the rest": 31}, "states_at_the_fermi_level_per_eV_per_atom_of_its_element": {"La 5d": 0.28, "La 4f": 0.029, "Rh 4d": 0.48, "Pd 4d": 0.13, "Au 5d": 0.043}}, "ground_state": {"method": "r²SCAN", "program": "our DFT code", "energy_above_hull_meV_per_atom": 64, "magnetic_order": "none"}, "notes_on_the_results": {"notes": ["Within 1.5 eV of the Fermi level the density of states, per eV and atom and averaged over about 0.1 eV, is highest (1.89) at −0.90 eV. Within 1.5 eV of the Fermi level it is lowest (0.10) at +1.00 eV."]}, "run_times": {"this_property": ["Our DFT code, r²SCAN single point with density of states (4 atoms, 576 k-points, 4,080-point k-mesh for the density of states): 44 s on 4 vCPUs (AMD EPYC)."]}}